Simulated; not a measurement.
{"step": "Ru(Me-amd)2(CO)2* → Ru(Me-amd)2(CO)* + CO*", "covered_by": "NH*, 9 in the cell, or 5.7 a nm²", "abbreviations": {"Me-amd": "N,N'-dimethylacetamidinate, C4H9N2"}, "face": "Ru(0001)", "about": "Part of a network of reactions for the thermal atomic layer deposition of Ru on itself. The slab was cut from the crystal at rev-vdW-DF2's lattice (a = 2.711, c = 4.276 Å), and is 6.4 Å thick, with its lowest 50% of atoms held. In rev-vdW-DF2's tests of this slab with Cl, CO and an adatom, a finer k-mesh than the energies' moved an energy of adsorption by up to 0.01 eV (0.5%), a wider cell (where the site was the same) by 0.01 eV (0.6%), and more held layers by 0.07 eV (3.3%), where the percentages are of those energies' mean size.", "method": "Plane-wave PAW DFT in our DFT code. rev-vdW-DF2 made the structures and vibrations, from starts that learned potentials proposed, and r²SCAN+rVV10, optB88-vdW and RPBE are single points on those structures. optB88-vdW is close kin to rev-vdW-DF2, so their agreement shows little. RPBE has no dispersion, so it binds large fragments too weakly, to the slab and to each other. A star marks what is adsorbed. Energies are electronic, with no zero-point energy unless they say so. PET-MAD ran with D3 dispersion. The slab is Ru100, with its lowest 50 atoms held, in a cell of 1.59 nm² by 27.5 Å, with a dipole correction. Its k-mesh is 2×2 shifted for structures and 3×3 shifted for energies, which are extrapolated from a Gaussian smearing of 0.2 eV. Each energy had a search for lower electronic states. rev-vdW-DF2's also tested for a magnet, and the other methods have spin only where it found one. In a bond or a structure the slab's atoms are marked (s) and the layer's (l), and z is from the slab's highest atom under the layer alone. Atoms count as bonded within 1.22 times the sum of their covalent radii plus 0.1 Å, and hollows of different stacking aren't told apart. Wavenumbers are with the slab held still, so by the reduced mass the stretch of a bond to one of its atoms is too low, by up to about half where that atom is much the lighter. The layer is held still too, so the stretch of a heavy atom's bond to one of its light atoms can be several times too low. The layer's copies are spectators, and whatever the equation names is added to them. Every structure has that same count, which stay whole on the slab but are arranged anew, and its energy is taken against the layer alone, as its own search arranged it, which needn't be the lowest way. What is added can squeeze the spectators into the rest of a small cell, which can cost more than on a wide face at this coverage. Only a metal atom that is added, bare or in a complex, may bond to spectators, and not if one of its ligands is their like. Any other bond to one counts as another species, and so as another step. Whether such a layer would form, or last at a process's temperature, isn't tested here. Each reactant and product is at its lowest found, in a cell of its own with the whole layer. But Ru(Me-amd)2(CO)2* was sought by landing the free molecule, so a lower form may lie behind a barrier. A path may pass through such a form, and the values still count from the given one.", "the_layer_alone_in_rev-vdW-DF2": {"copies_by_their_bonds": {"N to 3 Ru": 9}}, "search": "The learned potential PET-MAD began 18 scans and 40 guesses with the bonds half made, tried tops in 80 further arrangements of the spectators, and refined the lowest. A further search put DFT's top on the clean face among the spectators. Another search began from a low pose of Ru(Me-amd)2(CO)2* that DFT had relaxed. DFT tried only the lowest few paths, and a lower one may exist. Moves between sites, of the spectators too, are taken to be faster than the step.", "known_errors": ["Against 15 barriers of small molecules on Ru, Rh, Ir and NiAl, derived from measurements (three are those of functionals that match molecular beams, one of them RPBE), the mean absolute error was 0.41 eV (46% of the mean size) in rev-vdW-DF2, 0.50 (55%) in r²SCAN+rVV10, 0.35 (39%) in optB88-vdW and 0.16 (18%) in RPBE. On average rev-vdW-DF2 put the 7 from the gas 0.56 eV (77%) too low, the 5 splittings on the surface 0.29 eV (31%) too low and the 3 recombinations 0.28 eV (22%) too high. In rev-vdW-DF2, 29 differences between them of over 0.2 eV (0.87 on average) were 58% off, and 86% had the right sign. So rev-vdW-DF2 missed our pass mark (0.2 eV and 25%, with differences under 50% off and 85% right in sign). RPBE met it. Trends between faces are barely tested. No measured case had a halogen, a precursor or a large ligand, or was on Mo or a silicide.", "In all 26 whole reactions that were checked against tabulated enthalpies (of metal halides, carbonyls and RuO₄), all four methods put the way from the gaseous precursor to the film too far uphill, by a mean 1.6 to 1.9 eV a molecule (47% to 57% of the mean size). Their spread doesn't show this error, and how it's shared among the steps is unknown.", "That check is of clean faces. Among spectators only two values were checked, water's binding among O on Ru and CO's barrier to burning among O on Rh (with 0.44 of a layer, against the measured 0.5), and the mean absolute error was 0.18 eV (20% of the mean size) in rev-vdW-DF2, 0.33 (37%) in r²SCAN+rVV10, 0.18 (21%) in optB88-vdW and 0.27 (30%) in RPBE. These are too few for a pass.", "A lower arrangement may exist. A fragment that is no step's reactant has seldom had such a start.", "Of 161 random states and tops on covered faces, a search twice as long from another seed found one lower by over 0.1 eV for 29 (18%), by 1.12 eV at most, and only a higher one for 25. It found one for 1 of the 2 that had none.", "In 14 random cases with no spin in the narrower cells, VASP's r²SCAN+rVV10 gave the saddles' heights over their two ends within 0.008 eV of this program's on average (1.0% of their mean size), and 0.04 eV at worst."], "outcome": "The top is a saddle that was converged on DFT's forces, with a negative curvature along its mode. DFT relaxations from its two sides gave the structures before and after it. Those could stop at 0.05 eV/Å, so either may be a shelf and no true minimum.", "top_above_the_reactants_eV": {"covered": {"rev-vdW-DF2": 0.22, "r²SCAN+rVV10": 0.24, "optB88-vdW": 0.24, "RPBE": 0.25, "range": "0.03 eV, 13% of their mean size (0.02 eV without RPBE)"}, "clean": {"rev-vdW-DF2": 0.25, "r²SCAN+rVV10": 0.33, "optB88-vdW": 0.25, "RPBE": 0.36}}, "top_above_the_free_molecule_eV": {"covered": {"rev-vdW-DF2": -3.14, "r²SCAN+rVV10": -3.87, "optB88-vdW": -3.04, "RPBE": 1.19, "range": "5.06 eV, 180% of their mean size (0.83 eV without RPBE)", "signs": "differ, but only by RPBE's"}, "clean": {"rev-vdW-DF2": -4.47, "r²SCAN+rVV10": -5.19, "optB88-vdW": -4.36, "RPBE": -0.43}}, "rise_of_the_top_from_the_clean_face_eV": {"rev-vdW-DF2": 1.33, "r²SCAN+rVV10": 1.32, "optB88-vdW": 1.32, "RPBE": 1.62, "range": "0.30 eV, 21% of their mean size (0.01 eV without RPBE)", "signs": "agree"}, "entrance": "PET-MAD pressed the molecule through the layer onto the slab and lifted it off in several ways, and DFT relaxed only the highest point of the lowest one or two, with the height of its centre held and springs that keep its bonds from stretching far, which can raise it. A point whose layer then moved by over 0.8 Å is passed over, so the easiest way in may be lower. It lay 3.5 Å from the slab, and at -0.46 eV against the free molecule in rev-vdW-DF2. So no clear barrier over the gas was seen, but the potential may hide one further in.", "rates": {"about": "By transition-state theory, at kT/h over the highest in free energy of the top and the two sides, with no tunnelling, diffusion or count of equivalent paths. Where two fragments meet, a constant is per site, and is to be multiplied by both coverages. The adsorbate's atoms vibrate harmonically on a rigid slab, with imaginary modes and those under 50 cm⁻¹ raised to that, which understates the entropy of what is loosely bound. They leave out the layer's own vibrations and the entropy of its arrangements. The products apart have no energy here, so no rise to them is counted.", "°C": [200, 300, 400], "forward": {"rev-vdW-DF2_zero_point_change_to_the_top_eV": -0.04, "rev-vdW-DF2_prefactor_over_the_top_at_300_°C_per_s": "1.2e+13", "log10_rate_constant_per_s": {"rev-vdW-DF2": [11.1, 11.5, 11.8], "r²SCAN+rVV10": [10.9, 11.3, 11.6], "optB88-vdW": [10.9, 11.3, 11.6], "RPBE": [10.8, 11.2, 11.6], "range": [0.3, 0.3, 0.2], "range_without_RPBE": [0.2, 0.2, 0.2]}}, "from_the_gas": {"about": "Of an ideal gas that is trapped at every collision, and then either leaves or takes this step, on 15 sites a nm². It assumes a free way to where the path begins, which may be a ready hole in the layer, so the real chance may be orders of magnitude lower.", "collisions_per_site_and_s_at_10_Pa": [4500.0, 4100.0, 3700.0], "log10_chance_per_collision_if_the_way_in_is_free": {"rev-vdW-DF2": [0.0, 0.0, 0.0], "r²SCAN+rVV10": [0.0, 0.0, 0.0], "optB88-vdW": [0.0, 0.0, 0.0], "RPBE": [-25.3, -23.1, -21.5], "range": [25.3, 23.1, 21.5], "range_without_RPBE": [0.0, 0.0, 0.0]}}}, "in_rev-vdW-DF2": {"apart": {"Ru(Me-amd)2(CO)2*": "Ru to 2 Ru; N to 1 Ru (×3); H to 1 Ru; N to 2 Ru; C to 1 Ru"}, "along_the_path": {"before": {"eV_against_the_top_on_the_structures_mesh": -0.21, "parting_Ru1–C34_Å": 2.05, "bonded": "Ru to 2 Ru; N to 1 Ru (×3); H to 1 Ru; N to 2 Ru; C to 1 Ru"}, "top": {"eV_against_the_top_on_the_structures_mesh": 0.0, "parting_Ru1–C34_Å": 2.61, "bonded": "Ru to 2 Ru; N to 1 Ru (×3); H to 1 Ru; N to 2 Ru; C to 2 Ru"}, "after": {"eV_against_the_top_on_the_structures_mesh": -0.21, "parting_Ru1–C34_Å": 3.12, "bonded": "Ru to 3 Ru; N to 1 Ru (×3); H to 1 Ru; N to 2 Ru; C to 3 Ru"}}, "at_the_top": {"bonds_to_the_slab_Å": {"Ru1–Ru(s)": [2.78, 2.81], "N6–Ru(s)": [2.12], "N12–Ru(s)": [2.18], "H18–Ru(s)": [1.97], "N21–Ru(s)": [2.12, 2.23], "N27–Ru(s)": [2.17], "C34–Ru(s)": [1.93, 2.44]}, "own_bonds_Å": {"C2–N6": 1.46, "N6–C7": 1.33, "C7–C8": 1.51, "Ru1–N12": 2.13, "C7–N12": 1.4, "N12–C13": 1.48, "C17–N21": 1.47, "Ru1–C22": 2.07, "N21–C22": 1.44, "C22–C23": 1.51, "Ru1–N27": 2.16, "C22–N27": 1.4, "N27–C28": 1.47, "Ru1–C32": 1.83, "C32–O33": 1.18, "C34–O35": 1.19}, "bader_charge_e": -1.22, "bader_charges_e": {"Ru1": 0.67, "C2": 0.33, "N6": -1.06, "C7": 0.87, "C8": 0.03, "N12": -1.02, "C13": 0.31, "C17": 0.32, "N21": -0.96, "C22": 0.61, "C23": 0.03, "N27": -1.0, "C28": 0.31, "C32": 0.81, "O33": -1.16, "C34": 0.69, "O35": -1.14}, "work_function_eV": {"the_layer_alone": 3.68, "with_it": 3.45}, "wavenumbers_cm-1": "218i 66 69 78 87 100 101 110 129 136 140 151 157 190 200 217 224 226 231 244 249 257 279 286 290 309 313 387 389 395 402 410 412 433 462 476 501 501 507 525 547 551 587 595 599 756 772 915 943 986 998 1001 1008 1043 1056 1071 1081 1085 1086 1090 1097 1115 1130 1210 1267 1290 1326 1346 1359 1360 1379 1385 1386 1389 1405 1406 1411 1416 1420 1421 1435 1450 1452 1464 1499 1743 1867 2665 2839 2893 2895 2904 2911 2914 2925 2952 2955 2978 2993 2995 3019 3025 3030 3070 3095", "to_the_nearest_spectators_Å": ["H24–H(l) 1.99", "H16–H(l) 2.35", "H30–N(l) 2.55"], "structure_Å": "Ru1 0.00 0.00 2.32; C2 -3.74 2.47 2.75; H3 -4.60 2.23 2.10; H4 -3.84 1.86 3.67; H5 -3.84 3.53 3.03; N6 -2.49 2.23 2.02; C7 -1.37 2.21 2.74; C8 -1.43 2.55 4.21; H9 -0.50 2.32 4.73; H10 -1.64 3.63 4.34; H11 -2.23 2.00 4.72; N12 -0.12 2.12 2.11; C13 0.98 2.82 2.79; H14 1.92 2.58 2.26; H15 1.11 2.51 3.83; H16 0.83 3.91 2.74; C17 -3.39 -0.71 2.39; H18 -4.06 -0.07 1.76; H19 -3.07 -0.03 3.20; H20 -4.03 -1.51 2.79; N21 -2.22 -1.25 1.69; C22 -1.22 -1.65 2.63; C23 -1.66 -2.14 3.99; H24 -2.23 -3.08 3.91; H25 -0.80 -2.33 4.64; H26 -2.29 -1.41 4.51; N27 -0.05 -2.14 2.04; C28 0.81 -3.00 2.87; H29 1.01 -2.57 3.87; H30 1.76 -3.13 2.36; H31 0.34 -4.00 2.98; C32 0.66 0.02 4.03; O33 1.08 0.01 5.13; C34 2.48 -0.41 1.63; O35 3.09 -0.60 2.64; Ru(s) -1.38 -0.23 -0.11; Ru(s) 1.50 -0.17 -0.01; Ru(s) -2.66 2.17 -0.09; Ru(s) 0.05 2.19 -0.06; Ru(s) -4.03 -0.13 -0.21; Ru(s) -2.63 -2.47 0.01; Ru(s) 0.09 -2.52 -0.09; Ru(s) 4.14 -0.11 -0.14; H(l) -2.55 -4.08 2.22; H(l) 2.74 5.15 2.18; N(l) 4.08 -3.27 1.28"}}, "notes": ["The two faces' tops are bound in unlike ways, so their difference includes a change of path.", "In RPBE the reactant lies above the free molecule at this structure, so barriers and rates from that state mean little there."], "run_times": ["a search for a fragment's layers with the learned potential PET-MAD (162 atoms): 2,599 s on 16 vCPUs (AMD EPYC).", "anneals by molecular dynamics, and relaxations with a learned potential, and not DFT (118 atoms): 104 s on one shared H100.", "relaxations with a learned potential, and not DFT (118 atoms): 1 s on one shared H100.", "rev-vdW-DF2 relaxation of a slab in our DFT code, 4 runs (118 atoms): 101 to 317 s each on 16 vCPUs (AMD EPYC, Intel Xeon).", "rev-vdW-DF2 single point on a slab in our DFT code, with a search for lower electronic states, 3 runs (118 atoms): 50 to 2,722 s each on 16 vCPUs (AMD EPYC, Intel Xeon).", "a search for a fragment's poses with the learned potential PET-MAD (135 atoms): 962 s on 16 vCPUs (AMD EPYC).", "a search for a step's saddles with the learned potential PET-MAD, 4 runs (135 to 153 atoms): 867 to 2,378 s each on 16 vCPUs (AMD EPYC, Intel Xeon).", "a search for a fragment's poses among spectators with the learned potential PET-MAD (153 atoms): 2,293 s on 16 vCPUs (AMD EPYC).", "rev-vdW-DF2 search for a saddle and its ends in our DFT code, with the learned potential PET-MAD choosing the steps, 2 runs (153 atoms): 1,846 to 2,663 s each on 16 vCPUs (AMD EPYC, Intel Xeon).", "r²SCAN+rVV10 single point on a slab in our DFT code, with a search for lower electronic states, 2 runs (118 to 153 atoms): 401 to 457 s each on 16 vCPUs (AMD EPYC).", "optB88-vdW single point on a slab in our DFT code, with a search for lower electronic states, 2 runs (118 to 153 atoms): 131 to 515 s each on 16 vCPUs (AMD EPYC, Intel Xeon).", "RPBE single point on a slab in our DFT code, with a search for lower electronic states, 2 runs (118 to 153 atoms): 74 to 123 s each on 16 vCPUs (AMD EPYC).", "a run of our DFT code that needed more memory (153 atoms): 486 s on 16 vCPUs (Intel Xeon).", "rev-vdW-DF2 single point on a slab in our DFT code, with a search for lower electronic states (153 atoms): 445 s on 32 vCPUs (AMD EPYC).", "rev-vdW-DF2 force constants of an adsorbate by finite differences in our DFT code, 6 runs (153 atoms): 1,743 to 5,412 s each on 16 vCPUs (AMD EPYC, Intel Xeon)."]}